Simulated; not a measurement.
{"formula": "CsAlP2TeS6", "space_group": "C2", "property": "Bader charges", "method": {"name": "r²SCAN+rVV10, with Bader's analysis of the density", "program": "our DFT code", "known_error": "In our tests on over 100 crystals, our DFT code's and VASP's mean charges of an element differed by 0.01 e in the median, and by about 0.3 e at most, in perchlorates, where our DFT code's match a calculation with all the electrons."}, "notes": ["A Bader charge is not an oxidation state: in a salt it's usually smaller, and in an alloy it also counts how the atoms share the space.", "Our own script averages the atoms' charges, and gives any maximum of the density on a bond between two like atoms of a non-metal or metalloid to those atoms.", "The values leave out spin–orbit coupling.", "The remaining notes are on the crystal's structure and ground state.", "The gap in r²SCAN+rVV10 is typically 20 to 30% too narrow, by our tests."], "structure": {"cell": {"a": 8.977, "b": 9.474, "c": 7.196, "beta": 96.81}, "sites": [["Cs", "2a", 0, 0, 0], ["Al", "2b", 0, 0.6297, 0.5], ["P", "4c", 0.2101, 0.2783, 0.5756], ["Te", "2b", 0, 0.1072, 0.5], ["S", "4c", 0.1445, 0.4559, 0.7008], ["S", "4c", 0.1483, 0.6606, 0.2421], ["S", "4c", 0.1769, 0.8026, 0.6512]], "relaxed_in": "r²SCAN+rVV10", "starting_structure": "a calculated one from the Open Quantum Materials Database"}, "values": {"mean_charges_e": {"Cs": 0.85, "Al": 2.36, "P": 1.19, "Te": 0.19, "S": -0.96}, "mean_basin_volumes_Å3": {"Cs": 38.9, "Al": 4.8, "P": 12.3, "Te": 33.6, "S": 31.7}}, "ground_state": {"method": "r²SCAN+rVV10", "program": "our DFT code", "energy_above_hull_meV_per_atom": 53, "magnetic_order": "none"}, "notes_on_the_results": {"notes": ["The basins leave out 4% of the cell, where the density is under 0.001 electrons per bohr³."]}, "run_times": {"this_property": ["Our DFT code, r²SCAN+rVV10 single point with Bader charges (11 atoms, 147 k-points): 15 s on 16 vCPUs (Intel Xeon)."]}}